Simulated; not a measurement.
{"formula": "Y4AuN3", "space_group": "P6_3/mmc", "property": "magnetic ground state among collinear orders", "method": {"name": "r²SCAN", "program": "dft", "known_error": "On metals with no moment on V to Ni or in an f shell in our tests, it told rightly whether a magnet has a net moment or is an antiferromagnet in 4 of 7, gave moments to 7 of 18 that have no magnetic order, and made weak magnets' moments several times too large. Its competing phases and elements may have used any of our builds. Put on one zero, their energies agreed within 0.13 meV per atom in nine of ten, but about one magnetic run in fifty ended in another state."}, "notes": ["The moments are spins alone, and a site's is that within a sphere whose radius is about 0.4 of its atom's shortest bond.", "A label such as Y1 counts that element's sites, in the structure's order.", "The values with spin–orbit coupling rest on a further run, with no atom moved and the spins started along c. All the others leave it out.", "The polarisation is averaged over about 0.1 eV.", "r²SCAN can give a metal moments that are too large, or that the real one lacks, and can choose the wrong order."], "caution": "Some of these results are doubtful; see the notes after them.", "values": {"magnetic_order": "ferromagnetic", "kind_of_order_is_decided_in_this_method": false, "net_moment_μB_per_formula_unit": 1.14, "magnetisation_T": 0.098, "site_moments_μB": {"Y1": 0.09, "Au": 0.1, "N2": 0.03}, "spin_polarisation_at_fermi_level_percent": 4, "with_spin_orbit": {"net_spin_moment_μB_per_formula_unit": 1.07}, "without_it_on_the_same_k_points": {"net_spin_moment_μB_per_formula_unit": 1.13}, "list_of_orders": [{"order": "parallel spins", "energy_meV_per_magnetic_atom": 0}, {"order": "no moments", "energy_meV_per_magnetic_atom": 45}]}, "structure": {"cell": {"a": 3.503, "c": 25.582}, "sites": [["Y", "4e", 0, 0, 0.1621], ["Y", "4f", "1/3", "2/3", 0.0538], ["Au", "2c", "1/3", "2/3", 0.25], ["N", "2a", 0, 0, 0], ["N", "4f", "1/3", "2/3", 0.6117]], "relaxed_in": "r²SCAN", "starting_structure": "a calculated one from the Open Quantum Materials Database"}, "ground_state": {"method": "r²SCAN", "program": "dft", "energy_above_hull_meV_per_atom": 107}, "notes_on_the_results": {"notes": ["By their coarse meshes of k-points, the list's energies can be several meV off.", "The magnetic order is undecided, since a rougher run with opposed spins, which are slight within the atomic spheres, ended near or below parallel spins and wasn't followed up. The values are for the lowest of the other states.", "No state is clearly lower than this one, of those found from six collinear starts. The list's distances and energies, per magnetic atom, are from rougher runs with fewer k-points, on the structure relaxed from parallel spins. With the two compared states relaxed and with the full k-points, the best other state lies 41 meV per magnetic atom higher. Most of the moment lies outside the spheres of the atoms that count as magnetic, so these energies aren't couplings between those atoms' spins. One rougher run, whose opposed spins are slight within the atomic spheres, ended 1.9 meV per magnetic atom above parallel spins, and isn't counted among the other states. So parallel spins may lead by less or not at all. The atoms that count as magnetic here are half of the Y and all of the Au."]}}